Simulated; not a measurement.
{"formula": "Ca2Ir2Si", "space_group": "C2/c", "property": "Bader charges", "method": {"name": "r²SCAN, with Bader's analysis of the density", "program": "our DFT code", "known_error": "In our tests on over 100 crystals, our DFT code's and VASP's mean charges of an element differed by 0.01 e in the median, and by about 0.3 e at most, in perchlorates, where our DFT code's match a calculation with all the electrons."}, "notes": ["A Bader charge is not an oxidation state: in a salt it's usually smaller, and in an alloy it also counts how the atoms share the space.", "Our own script averages the atoms' charges, and gives any maximum of the density on a bond between two like atoms of a non-metal or metalloid to those atoms.", "Electrons between the atoms, as in an electride, count as an atom's unless the density has a maximum there.", "The values leave out spin–orbit coupling."], "values": {"mean_charges_e": {"Ca": 1.36, "Ir": -1.78, "Si": 0.84}, "mean_basin_volumes_Å3": {"Ca": 13.7, "Ir": 29.3, "Si": 14.9}}, "structure": {"cell": {"a": 9.676, "b": 5.82, "c": 7.287, "beta": 100.45}, "sites": [["Ca", "8f", 0.146, 0.1313, 0.1388], ["Ir", "8f", 0.1324, 0.3571, 0.51], ["Si", "4e", 0, 0.5647, 0.25]], "relaxed_in": "r²SCAN", "starting_structure": "a measured one from the Crystallography Open Database"}, "ground_state": {"method": "r²SCAN", "program": "our DFT code", "energy_above_hull_meV_per_atom": 0, "magnetic_order": "none"}, "run_times": {"this_property": ["Our DFT code, r²SCAN single point with Bader charges (10 atoms, 480 k-points): 11 s on 16 vCPUs (AMD EPYC)."]}}